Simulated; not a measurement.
{"material": "amorphous Al₁O₁.₀₉N₀.₂₇ on Si₃Ge", "family": "amorphous insulators on silicon, germanium and other cubic channels", "design": {"channel": "Si3Ge", "host": "Al", "guest": null, "share": 0.3, "nitrogen": 0.2}, "what": "one periodic stack of amorphous Al₁O₁.₀₉N₀.₂₇ and Si₃Ge(001), with two interfaces", "formula": "Al62Ge24N20O79Si64", "method": "A stack is periodic, with two abrupt interfaces on Si₃Ge(001), and has no native oxide, interlayer, hydrogen or fixed charge. The insulator has just enough extra anions to take the electrons of the faces' cut bonds. The channel is an unstrained, ordered cell of eight atoms, and not a random alloy. The insulator was melted and quenched between the faces by the learned potential PET-MAD, with every mass set to 25 u, under restraints that keep the channel whole, its back bonds free of anions, the anions apart and the film unpolarised. Then r²SCAN relaxed it for up to about eight steps at one k-point, with the channel's inner planes held, and lined up the two sides by the potentials at their atoms. The insulator's edges are medians over 6 cells of the glass alone, which PET-MAD quenched and r²SCAN relaxed. They are from PBE0 with 1/ε∞ of exact exchange, in one snapshot of PET-MAD's zero-point and 300 K vibrations. The channel's edges are HSE06's at r²SCAN's lattice, with the valence edge raised as spin–orbit coupling raises r²SCAN's. The code is our DFT code, but for the channel's lattice and spin–orbit shift and the glass's ε∞, which are VASP's.", "check_against_measurements": {"summary": "This method failed its check, against internal photoemission from one group on 12 channels and photoemission from seven groups on silicon. Between channels, a change in the insulator's conduction edge over the channel's valence edge was 0.68 eV off (root mean square), where 0.5 was allowed and predicting no change gives 0.70. A change of insulator was 0.69 eV off for electrons, against 0.64, and 0.87 for holes, against 0.92. Without silica, both were about twice as far off as predicting no change. Against internal photoemission, the conduction edges of insulators other than silica lay 0.5 eV too low on silicon, on average, and 0.5 eV too high on germanium. Barriers for holes were 0.7 eV too high on average, and Al₂O₃'s and HfO₂'s on silicon 0.9 to 2.3 eV too high. Nine of the alloy channels weren't compared, SiGe among them. The channel's gap, which the barrier for electrons subtracts, is unchecked, as are the density, the permittivity and the bonds.", "properties": {}}, "caveats": ["The potential feels no long-range field, and it sets where the ions near the interface end up, and so the interface's dipole. Melting eight pairs again in r²SCAN moved their mean barriers by up to 0.7 eV, and the standard errors leave that out.", "A stack has a gap if r²SCAN gives it over 0.3 eV at its one k-point. The others are averaged in, and the mean is unsound if they are the majority.", "By our own rule, a cell is partly crystallised if its cations' strongest Bragg peak is over half a perfect crystal's. Glassy ones have 0.15 to 0.4 of it, and some lie between.", "The hybrid's gaps of these glasses can miss those of real films by about 2 eV either way. Silica's is 9.9 eV against a measured 8.9 (Afanas'ev and Stesmans, 2000)."], "against_photoemission": "This very pair wasn't compared. In the check's Al₂O₃ on Si, the insulator's conduction edge over the channel's valence edge is 1.37 eV below the median of 4 series of measurements (whose values span 0.6 eV), and the barrier for holes is 1.87 eV above the median of 6 series of measurements (whose values span 1.0 eV). Nitrogen moves the valence edge, and this design may miss by another amount.", "this_stack": {"electron_barrier_ev": null, "hole_barrier_ev": null, "r2scan_gap_at_one_k_point_ev": 0.709}, "mean_of_all_stacks": {"electron_barrier_ev": null, "hole_barrier_ev": null, "percent_with_a_gap": 70.0}, "partly_crystallised": false, "strongest_bragg_peak_of_the_cations": 0.166, "mean_atom_of_the_channel_faces": {"bonds_to_insulator_anions": 2.0, "bonds_to_insulator_cations": 0.125, "bonds_along_the_face": 0.0, "share_with_under_four_bonds": 0.0}, "largest_force_left_ev_angstrom": 0.032, "quench_ps": 13.8, "structure_from_learned_potential": {"lattice_angstrom": [[10.99, 0.0, 0.0], [0.0, 10.99, 0.0], [0.0, 0.0, 31.056]], "sites_fractional": [["Si", 0.9776, 0.9777, 0.4471], ["Si", 0.2755, 0.2769, 0.4429], ["Si", 0.0052, 0.5031, 0.4481], ["Si", 0.2176, 0.6958, 0.446], ["Si", 0.515, 0.0096, 0.4457], ["Si", 0.7314, 0.2075, 0.4433], ["Si", 0.4912, 0.4661, 0.4539], ["Si", 0.7692, 0.7751, 0.4445], ["Ge", 0.1261, 0.3784, 0.3996], ["Si", 0.379, 0.1264, 0.4008], ["Ge", 0.1238, 0.862, 0.4045], ["Si", 0.3804, 0.6103, 0.4047], ["Ge", 0.6266, 0.3672, 0.4033], ["Si", 0.8814, 0.1184, 0.3993], ["Ge", 0.6209, 0.8703, 0.3998], ["Si", 0.8775, 0.627, 0.4026], ["Si", 0.0015, 0.2496, 0.3555], ["Ge", 0.25, 0.998, 0.3573], ["Si", 0.9983, 0.7471, 0.3553], ["Ge", 0.2524, 0.5022, 0.354], ["Si", 0.5001, 0.2488, 0.355], ["Ge", 0.749, 0.9983, 0.354], ["Si", 0.4951, 0.7432, 0.3568], ["Ge", 0.7509, 0.5001, 0.3571], ["Si", 0.1236, 0.1264, 0.3096], ["Si", 0.3764, 0.3736, 0.3096], ["Si", 0.1236, 0.6264, 0.3096], ["Si", 0.3764, 0.8736, 0.3096], ["Si", 0.6236, 0.1264, 0.3096], ["Si", 0.8764, 0.3736, 0.3096], ["Si", 0.6236, 0.6264, 0.3096], ["Si", 0.8764, 0.8736, 0.3096], ["Si", 0.9986, 0.0014, 0.2664], ["Si", 0.2514, 0.2486, 0.2664], ["Si", 0.9986, 0.5014, 0.2664], ["Si", 0.2514, 0.7486, 0.2664], ["Si", 0.4986, 0.0014, 0.2664], ["Si", 0.7514, 0.2486, 0.2664], ["Si", 0.4986, 0.5014, 0.2664], ["Si", 0.7514, 0.7486, 0.2664], ["Ge", 0.1236, 0.3736, 0.2222], ["Si", 0.3764, 0.1264, 0.2222], ["Ge", 0.1236, 0.8736, 0.2222], ["Si", 0.3764, 0.6264, 0.2222], ["Ge", 0.6236, 0.3736, 0.2222], ["Si", 0.8764, 0.1264, 0.2222], ["Ge", 0.6236, 0.8736, 0.2222], ["Si", 0.8764, 0.6264, 0.2222], ["Si", 0.9986, 0.2486, 0.1769], ["Ge", 0.2514, 0.0014, 0.1769], ["Si", 0.9986, 0.7486, 0.1769], ["Ge", 0.2514, 0.5014, 0.1769], ["Si", 0.4986, 0.2486, 0.1769], ["Ge", 0.7514, 0.0014, 0.1769], ["Si", 0.4986, 0.7486, 0.1769], ["Ge", 0.7514, 0.5014, 0.1769], ["Si", 0.1236, 0.1264, 0.1327], ["Si", 0.3764, 0.3736, 0.1327], ["Si", 0.1236, 0.6264, 0.1327], ["Si", 0.3764, 0.8736, 0.1327], ["Si", 0.6236, 0.1264, 0.1327], ["Si", 0.8764, 0.3736, 0.1327], ["Si", 0.6236, 0.6264, 0.1327], ["Si", 0.8764, 0.8736, 0.1327], ["Si", 0.0038, 0.9949, 0.0909], ["Si", 0.2452, 0.26, 0.0911], ["Si", 0.9979, 0.5111, 0.0902], ["Si", 0.2557, 0.7456, 0.0846], ["Si", 0.4915, 0.0081, 0.0872], ["Si", 0.7492, 0.2503, 0.0929], ["Si", 0.4917, 0.5112, 0.0897], ["Si", 0.7456, 0.753, 0.0871], ["Ge", 0.1175, 0.3832, 0.0462], ["Si", 0.3725, 0.152, 0.0461], ["Ge", 0.1376, 0.8883, 0.0417], ["Si", 0.371, 0.6109, 0.036], ["Ge", 0.636, 0.3941, 0.0537], ["Si", 0.8721, 0.1207, 0.053], ["Ge", 0.6061, 0.8716, 0.0412], ["Si", 0.8894, 0.6427, 0.0444], ["Si", 0.9841, 0.249, 0.011], ["Ge", 0.2116, 0.073, 0.0001], ["Si", 0.9938, 0.787, 0.9978], ["Ge", 0.2435, 0.4694, 0.9849], ["Si", 0.5187, 0.2754, 0.0098], ["Ge", 0.7633, 0.9916, 0.0038], ["Si", 0.5107, 0.7214, 0.9926], ["Ge", 0.8012, 0.4712, 0.0087], ["Al", 0.4799, 0.6262, 0.8969], ["Al", 0.1009, 0.9212, 0.7901], ["Al", 0.358, 0.9233, 0.7659], ["Al", 0.2523, 0.9992, 0.5886], ["Al", 0.0582, 0.6386, 0.8156], ["O", 0.2702, 0.0975, 0.5379], ["O", 0.5622, 0.5473, 0.7172], ["N", 0.1721, 0.6393, 0.8602], ["N", 0.847, 0.9758, 0.8729], ["Al", 0.4872, 0.5283, 0.7702], ["O", 0.357, 0.0607, 0.7348], ["O", 0.6407, 0.3643, 0.8421], ["O", 0.2137, 0.1698, 0.6225], ["Al", 0.6282, 0.6334, 0.5245], ["Al", 0.705, 0.909, 0.894], ["O", 0.6351, 0.5902, 0.8935], ["O", 0.9159, 0.1612, 0.627], ["O", 0.3902, 0.2663, 0.8605], ["Al", 0.779, 0.0232, 0.721], ["Al", 0.256, 0.6673, 0.74], ["O", 0.1591, 0.3872, 0.8513], ["O", 0.1548, 0.4328, 0.6254], ["Al", 0.1502, 0.8936, 0.6934], ["O", 0.6157, 0.536, 0.6284], ["N", 0.9001, 0.2313, 0.835], ["Al", 0.8887, 0.8251, 0.6516], ["O", 0.5012, 0.9547, 0.6693], ["Al", 0.0319, 0.4489, 0.587], ["O", 0.2481, 0.1789, 0.7941], ["Al", 0.6591, 0.1662, 0.9426], ["N", 0.5973, 0.135, 0.8301], ["Al", 0.9507, 0.6108, 0.685], ["Al", 0.124, 0.255, 0.9298], ["O", 0.5, 0.7263, 0.5458], ["Al", 0.4169, 0.3289, 0.9188], ["O", 0.3514, 0.0058, 0.8709], ["O", 0.8087, 0.9583, 0.6694], ["O", 0.7858, 0.2316, 0.4929], ["Al", 0.5291, 0.0638, 0.6253], ["O", 0.0019, 0.3434, 0.9086], ["Al", 0.8344, 0.8832, 0.8209], ["Al", 0.3873, 0.7124, 0.5871], ["Al", 0.1293, 0.1511, 0.5191], ["Al", 0.4136, 0.8631, 0.8964], ["O", 0.1067, 0.6546, 0.76], ["O", 0.5518, 0.9506, 0.899], ["Al", 0.4926, 0.5437, 0.6627], ["O", 0.8336, 0.0554, 0.5508], ["Al", 0.9662, 0.953, 0.5451], ["O", 0.9848, 0.4923, 0.8037], ["O", 0.2742, 0.5579, 0.7016], ["Al", 0.2038, 0.1716, 0.7417], ["O", 0.8674, 0.8817, 0.4614], ["Al", 0.1582, 0.717, 0.9147], ["Al", 0.8549, 0.382, 0.9264], ["Al", 0.7369, 0.2329, 0.8526], ["N", 0.5544, 0.4914, 0.5051], ["Al", 0.3261, 0.2586, 0.6492], ["O", 0.3649, 0.3448, 0.5662], ["Al", 0.8193, 0.2948, 0.6222], ["N", 0.2462, 0.8556, 0.8005], ["Al", 0.8923, 0.3211, 0.5234], ["Al", 0.7079, 0.1644, 0.5445], ["O", 0.4241, 0.0265, 0.5874], ["O", 0.15, 0.1593, 0.8823], ["O", 0.9034, 0.903, 0.9833], ["O", 0.5177, 0.1909, 0.9177], ["Al", 0.185, 0.4386, 0.6838], ["O", 0.282, 0.5978, 0.5731], ["N", 0.0834, 0.1697, 0.9792], ["O", 0.0248, 0.7602, 0.9448], ["O", 0.0236, 0.0333, 0.4952], ["N", 0.4447, 0.7395, 0.856], ["O", 0.1229, 0.0042, 0.7346], ["O", 0.3016, 0.8156, 0.7163], ["Al", 0.9632, 0.7462, 0.7493], ["Al", 0.9511, 0.1693, 0.7816], ["O", 0.7038, 0.7194, 0.4862], ["Al", 0.2995, 0.7198, 0.8282], ["Al", 0.4676, 0.3514, 0.5239], ["O", 0.6234, 0.1764, 0.9968], ["O", 0.0287, 0.4767, 0.7021], ["Al", 0.2299, 0.4877, 0.8911], ["N", 0.0356, 0.2909, 0.5571], ["Al", 0.5715, 0.7606, 0.8158], ["O", 0.3615, 0.6293, 0.7814], ["O", 0.2841, 0.0528, 0.9509], ["O", 0.025, 0.8002, 0.5308], ["N", 0.3883, 0.3536, 0.4699], ["O", 0.7325, 0.0232, 0.9477], ["N", 0.6324, 0.597, 0.7975], ["Al", 0.9786, 0.0816, 0.8639], ["O", 0.7837, 0.7895, 0.9237], ["N", 0.2835, 0.8355, 0.568], ["Al", 0.6998, 0.5124, 0.8477], ["N", 0.6318, 0.121, 0.7314], ["O", 0.0362, 0.6072, 0.5713], ["O", 0.4638, 0.3768, 0.7787], ["O", 0.8049, 0.5218, 0.9518], ["O", 0.6373, 0.6505, 0.9847], ["Al", 0.7622, 0.5593, 0.6133], ["O", 0.7309, 0.3034, 0.6671], ["N", 0.4582, 0.9627, 0.494], ["N", 0.7739, 0.945, 0.7717], ["O", 0.4642, 0.7388, 0.9412], ["Al", 0.7152, 0.5499, 0.7462], ["N", 0.2536, 0.358, 0.9377], ["O", 0.2428, 0.9271, 0.6481], ["O", 0.8542, 0.6321, 0.7332], ["O", 0.169, 0.2257, 0.4735], ["O", 0.1119, 0.6011, 0.4653], ["Al", 0.6285, 0.0257, 0.7841], ["O", 0.6308, 0.1031, 0.4566], ["Al", 0.9677, 0.415, 0.7526], ["O", 0.4615, 0.1797, 0.659], ["O", 0.7748, 0.3006, 0.567], ["O", 0.8431, 0.664, 0.6478], ["Al", 0.4871, 0.0899, 0.8745], ["O", 0.4262, 0.7024, 0.6433], ["O", 0.671, 0.0905, 0.6035], ["Al", 0.2987, 0.4549, 0.5959], ["Al", 0.9132, 0.7197, 0.5632], ["Al", 0.9797, 0.3829, 0.8506], ["Al", 0.3799, 0.8477, 0.6649], ["Al", 0.8199, 0.0233, 0.6099], ["Al", 0.2151, 0.0028, 0.9032], ["Al", 0.9242, 0.8894, 0.9214], ["O", 0.48, 0.3656, 0.9708], ["Al", 0.7221, 0.6487, 0.9369], ["O", 0.052, 0.2765, 0.7576], ["N", 0.0137, 0.7836, 0.6924], ["Al", 0.3886, 0.8301, 0.5179], ["O", 0.1968, 0.5814, 0.9424], ["N", 0.8816, 0.3387, 0.9862], ["O", 0.8435, 0.468, 0.8709], ["O", 0.0558, 0.9698, 0.9018], ["O", 0.399, 0.4907, 0.8937], ["O", 0.0264, 0.0483, 0.81], ["Al", 0.0617, 0.1775, 0.6018], ["O", 0.2373, 0.2855, 0.6987], ["N", 0.9757, 0.7951, 0.8052], ["O", 0.6966, 0.8173, 0.8438], ["O", 0.5452, 0.2013, 0.5338], ["O", 0.7541, 0.2575, 0.9104], ["Al", 0.4289, 0.0846, 0.5331], ["O", 0.7691, 0.6314, 0.5621], ["O", 0.2574, 0.8392, 0.913], ["O", 0.7956, 0.4014, 0.7466], ["O", 0.9364, 0.4421, 0.4896], ["Al", 0.5108, 0.2874, 0.8203], ["Al", 0.7393, 0.2594, 0.7194], ["Al", 0.1666, 0.7169, 0.5458], ["N", 0.8925, 0.8664, 0.5956], ["Al", 0.4887, 0.0898, 0.7055], ["O", 0.2685, 0.7375, 0.4943], ["O", 0.0831, 0.036, 0.5746], ["O", 0.8887, 0.447, 0.6173], ["Al", 0.2359, 0.2472, 0.8422], ["O", 0.5132, 0.8969, 0.783], ["O", 0.8633, 0.159, 0.7336], ["O", 0.3809, 0.4245, 0.6458]]}, "structure_after_r2scan": {"lattice_angstrom": [[10.99, 0.0, 0.0], [0.0, 10.99, 0.0], [0.0, 0.0, 31.056]], "sites_fractional": [["Si", 0.975, 0.9739, 0.4437], ["Si", 0.273, 0.2731, 0.4408], ["Si", 0.005, 0.5022, 0.4444], ["Si", 0.2169, 0.6964, 0.4429], ["Si", 0.5151, 0.0076, 0.4426], ["Si", 0.7313, 0.205, 0.4401], ["Si", 0.4885, 0.4646, 0.4513], ["Si", 0.7679, 0.771, 0.4416], ["Ge", 0.1261, 0.3756, 0.3979], ["Si", 0.3777, 0.1246, 0.4], ["Ge", 0.1234, 0.8616, 0.403], ["Si", 0.3803, 0.6107, 0.4036], ["Ge", 0.6258, 0.3666, 0.4023], ["Si", 0.8822, 0.118, 0.3974], ["Ge", 0.62, 0.8673, 0.398], ["Si", 0.8763, 0.6247, 0.4008], ["Si", 0.0012, 0.2489, 0.3539], ["Ge", 0.2499, 0.9975, 0.3562], ["Si", 0.9975, 0.7462, 0.3543], ["Ge", 0.2518, 0.5022, 0.3531], ["Si", 0.4991, 0.2476, 0.3542], ["Ge", 0.7485, 0.9977, 0.353], ["Si", 0.4937, 0.742, 0.3551], ["Ge", 0.7497, 0.4986, 0.3557], ["Si", 0.1236, 0.1264, 0.3096], ["Si", 0.3764, 0.3736, 0.3096], ["Si", 0.1236, 0.6264, 0.3096], ["Si", 0.3764, 0.8736, 0.3096], ["Si", 0.6236, 0.1264, 0.3096], ["Si", 0.8764, 0.3736, 0.3096], ["Si", 0.6236, 0.6264, 0.3096], ["Si", 0.8764, 0.8736, 0.3096], ["Si", 0.9986, 0.0014, 0.2664], ["Si", 0.2514, 0.2486, 0.2664], ["Si", 0.9986, 0.5014, 0.2664], ["Si", 0.2514, 0.7486, 0.2664], ["Si", 0.4986, 0.0014, 0.2664], ["Si", 0.7514, 0.2486, 0.2664], ["Si", 0.4986, 0.5014, 0.2664], ["Si", 0.7514, 0.7486, 0.2664], ["Ge", 0.1236, 0.3736, 0.2222], ["Si", 0.3764, 0.1264, 0.2222], ["Ge", 0.1236, 0.8736, 0.2222], ["Si", 0.3764, 0.6264, 0.2222], ["Ge", 0.6236, 0.3736, 0.2222], ["Si", 0.8764, 0.1264, 0.2222], ["Ge", 0.6236, 0.8736, 0.2222], ["Si", 0.8764, 0.6264, 0.2222], ["Si", 0.9986, 0.2486, 0.1769], ["Ge", 0.2514, 0.0014, 0.1769], ["Si", 0.9986, 0.7486, 0.1769], ["Ge", 0.2514, 0.5014, 0.1769], ["Si", 0.4986, 0.2486, 0.1769], ["Ge", 0.7514, 0.0014, 0.1769], ["Si", 0.4986, 0.7486, 0.1769], ["Ge", 0.7514, 0.5014, 0.1769], ["Si", 0.1236, 0.1264, 0.1327], ["Si", 0.3764, 0.3736, 0.1327], ["Si", 0.1236, 0.6264, 0.1327], ["Si", 0.3764, 0.8736, 0.1327], ["Si", 0.6236, 0.1264, 0.1327], ["Si", 0.8764, 0.3736, 0.1327], ["Si", 0.6236, 0.6264, 0.1327], ["Si", 0.8764, 0.8736, 0.1327], ["Si", 0.0023, 0.994, 0.09], ["Si", 0.2463, 0.2586, 0.0904], ["Si", 0.0001, 0.5099, 0.0892], ["Si", 0.2535, 0.7459, 0.0843], ["Si", 0.4917, 0.0065, 0.0864], ["Si", 0.7491, 0.2495, 0.0922], ["Si", 0.4939, 0.509, 0.0892], ["Si", 0.7448, 0.7516, 0.0863], ["Ge", 0.1141, 0.3759, 0.0449], ["Si", 0.3704, 0.1486, 0.0445], ["Ge", 0.1345, 0.8859, 0.0399], ["Si", 0.3703, 0.6101, 0.0354], ["Ge", 0.6349, 0.3908, 0.0515], ["Si", 0.8695, 0.1177, 0.0515], ["Ge", 0.6048, 0.8695, 0.0391], ["Si", 0.886, 0.6376, 0.0426], ["Si", 0.9816, 0.2423, 0.0088], ["Ge", 0.2103, 0.0687, 0.9982], ["Si", 0.9896, 0.7841, 0.9964], ["Ge", 0.2411, 0.4624, 0.983], ["Si", 0.5161, 0.2716, 0.008], ["Ge", 0.7607, 0.9886, 0.0019], ["Si", 0.5096, 0.7178, 0.9912], ["Ge", 0.801, 0.4653, 0.0063], ["Al", 0.4757, 0.6197, 0.8954], ["Al", 0.0965, 0.9128, 0.7887], ["Al", 0.3538, 0.9156, 0.7634], ["Al", 0.251, 0.9958, 0.5857], ["Al", 0.0531, 0.6301, 0.8127], ["O", 0.2701, 0.0908, 0.534], ["O", 0.559, 0.5409, 0.7142], ["N", 0.167, 0.6315, 0.8573], ["N", 0.8428, 0.9707, 0.8703], ["Al", 0.4827, 0.5213, 0.7675], ["O", 0.3528, 0.0516, 0.732], ["O", 0.6362, 0.3581, 0.8387], ["O", 0.2131, 0.163, 0.6187], ["Al", 0.6273, 0.6293, 0.5216], ["Al", 0.7016, 0.9039, 0.8922], ["O", 0.6313, 0.5854, 0.8906], ["O", 0.9143, 0.1546, 0.6232], ["O", 0.3853, 0.2577, 0.8572], ["Al", 0.7741, 0.0152, 0.718], ["Al", 0.2506, 0.66, 0.7376], ["O", 0.1544, 0.3795, 0.8481], ["O", 0.153, 0.4269, 0.6226], ["Al", 0.1462, 0.8873, 0.6911], ["O", 0.6135, 0.5315, 0.6248], ["N", 0.8952, 0.2241, 0.8311], ["Al", 0.8862, 0.8197, 0.6485], ["O", 0.4964, 0.9474, 0.666], ["Al", 0.0297, 0.444, 0.5843], ["O", 0.242, 0.1722, 0.7911], ["Al", 0.6554, 0.1609, 0.9403], ["N", 0.5925, 0.1287, 0.8267], ["Al", 0.9475, 0.6061, 0.6829], ["Al", 0.1194, 0.248, 0.9275], ["O", 0.4992, 0.7224, 0.5429], ["Al", 0.4123, 0.3226, 0.9167], ["O", 0.3468, 0.9989, 0.8682], ["O", 0.8047, 0.9514, 0.6662], ["O", 0.7856, 0.2287, 0.4897], ["Al", 0.5269, 0.0579, 0.6225], ["O", 0.9971, 0.3349, 0.9052], ["Al", 0.8301, 0.8782, 0.8187], ["Al", 0.3862, 0.7068, 0.584], ["Al", 0.128, 0.1427, 0.5161], ["Al", 0.4104, 0.8564, 0.8946], ["O", 0.1007, 0.6489, 0.7571], ["O", 0.5481, 0.945, 0.8958], ["Al", 0.4914, 0.5372, 0.6597], ["O", 0.8291, 0.0481, 0.5471], ["Al", 0.9635, 0.9484, 0.5417], ["O", 0.9815, 0.4831, 0.8], ["O", 0.2667, 0.5518, 0.6986], ["Al", 0.1958, 0.1656, 0.7389], ["O", 0.8646, 0.8792, 0.4581], ["Al", 0.1535, 0.7088, 0.9127], ["Al", 0.8517, 0.3742, 0.9245], ["Al", 0.7324, 0.2271, 0.8497], ["N", 0.5533, 0.4881, 0.5022], ["Al", 0.3236, 0.2526, 0.6466], ["O", 0.3635, 0.3403, 0.563], ["Al", 0.8164, 0.2881, 0.619], ["N", 0.2415, 0.8451, 0.7968], ["Al", 0.8914, 0.319, 0.52], ["Al", 0.7065, 0.1603, 0.5408], ["O", 0.4226, 0.0223, 0.5844], ["O", 0.1438, 0.1515, 0.8793], ["O", 0.8993, 0.8994, 0.9805], ["O", 0.5146, 0.1862, 0.9144], ["Al", 0.179, 0.4317, 0.6812], ["O", 0.2807, 0.5923, 0.5701], ["N", 0.0796, 0.162, 0.9762], ["O", 0.0216, 0.7542, 0.9432], ["O", 0.0213, 0.0284, 0.4917], ["N", 0.4409, 0.7326, 0.8537], ["O", 0.1179, 0.9982, 0.732], ["O", 0.2965, 0.8076, 0.713], ["Al", 0.9571, 0.7405, 0.7468], ["Al", 0.9458, 0.1597, 0.7785], ["O", 0.7017, 0.7161, 0.4833], ["Al", 0.2953, 0.7123, 0.8264], ["Al", 0.4662, 0.3485, 0.5207], ["O", 0.6195, 0.1722, 0.9939], ["O", 0.0224, 0.4694, 0.6989], ["Al", 0.2254, 0.4793, 0.8889], ["N", 0.0335, 0.2892, 0.5542], ["Al", 0.5677, 0.7526, 0.8138], ["O", 0.3573, 0.622, 0.7786], ["O", 0.2807, 0.0446, 0.9483], ["O", 0.024, 0.7961, 0.5279], ["N", 0.3862, 0.3519, 0.4668], ["O", 0.7282, 0.0174, 0.9451], ["N", 0.6282, 0.5902, 0.7948], ["Al", 0.9751, 0.0752, 0.8617], ["O", 0.7809, 0.7823, 0.9203], ["N", 0.2829, 0.8311, 0.5654], ["Al", 0.6949, 0.5059, 0.8455], ["N", 0.6278, 0.1126, 0.7282], ["O", 0.0353, 0.6021, 0.5681], ["O", 0.4607, 0.3691, 0.7751], ["O", 0.8019, 0.5146, 0.9484], ["O", 0.6334, 0.6437, 0.9815], ["Al", 0.7606, 0.5539, 0.6101], ["O", 0.7274, 0.2934, 0.6637], ["N", 0.4589, 0.9589, 0.491], ["N", 0.7701, 0.938, 0.7688], ["O", 0.4605, 0.7344, 0.9393], ["Al", 0.7108, 0.5426, 0.7439], ["N", 0.249, 0.3511, 0.934], ["O", 0.2373, 0.9203, 0.6453], ["O", 0.8479, 0.6263, 0.73], ["O", 0.1656, 0.2221, 0.4712], ["O", 0.1124, 0.5996, 0.4611], ["Al", 0.6241, 0.0177, 0.7814], ["O", 0.6314, 0.1002, 0.4528], ["Al", 0.9625, 0.4056, 0.7494], ["O", 0.458, 0.1726, 0.6564], ["O", 0.7736, 0.2953, 0.5637], ["O", 0.8431, 0.6583, 0.6442], ["Al", 0.4818, 0.0844, 0.8718], ["O", 0.424, 0.6963, 0.6403], ["O", 0.6686, 0.0848, 0.6005], ["Al", 0.2975, 0.4498, 0.5932], ["Al", 0.9133, 0.715, 0.5606], ["Al", 0.9749, 0.3752, 0.8477], ["Al", 0.3746, 0.8408, 0.6619], ["Al", 0.817, 0.017, 0.6064], ["Al", 0.2109, 0.9942, 0.9011], ["Al", 0.92, 0.8836, 0.9197], ["O", 0.4759, 0.3595, 0.9682], ["Al", 0.7195, 0.6419, 0.9345], ["O", 0.0466, 0.2664, 0.7533], ["N", 0.0094, 0.7774, 0.6897], ["Al", 0.3885, 0.8273, 0.5152], ["O", 0.1934, 0.5733, 0.9394], ["N", 0.8788, 0.3319, 0.9831], ["O", 0.8396, 0.4615, 0.8671], ["O", 0.052, 0.9606, 0.8984], ["O", 0.3957, 0.4837, 0.8902], ["O", 0.0202, 0.0395, 0.8073], ["Al", 0.0603, 0.1745, 0.5984], ["O", 0.232, 0.278, 0.6953], ["N", 0.9703, 0.7876, 0.8027], ["O", 0.6918, 0.8134, 0.8409], ["O", 0.5445, 0.1972, 0.5302], ["O", 0.7499, 0.251, 0.9072], ["Al", 0.4288, 0.0806, 0.5301], ["O", 0.769, 0.6273, 0.5591], ["O", 0.2533, 0.8304, 0.9093], ["O", 0.7906, 0.3939, 0.7431], ["O", 0.9364, 0.4384, 0.4856], ["Al", 0.506, 0.2809, 0.8175], ["Al", 0.7338, 0.2508, 0.7162], ["Al", 0.1662, 0.714, 0.5429], ["N", 0.8919, 0.8621, 0.5925], ["Al", 0.4838, 0.0817, 0.7028], ["O", 0.2668, 0.7366, 0.4915], ["O", 0.0818, 0.0346, 0.5698], ["O", 0.8859, 0.4406, 0.6142], ["Al", 0.2307, 0.2391, 0.8396], ["O", 0.5096, 0.8874, 0.7796], ["O", 0.8586, 0.1511, 0.7301], ["O", 0.3803, 0.4181, 0.6429]]}, "definitions": "The barrier for holes is the channel's valence edge less the insulator's, and that for electrons is the insulator's conduction edge less the channel's. By our own rule, the glass's valence edge passes over one filled level for every 20 anions, which in oxides usually puts it 0.2 to 0.7 eV under the highest, and with nitrogen can put it further. Its conduction edge passes over up to as many empty levels that are spread over fewer than ten atoms.", "notes_on_the_results": {"why_null": "On silicon, melts by this potential put the conduction edges of Al₂O₃, AlN and ZrO₂ 0.9 to 1.7 eV below those from internal photoemission. Si₃Ge wasn't compared, but its faces are mostly silicon, so its barriers are left null too where the cations are mostly Al or mostly Zr."}, "run_times": ["r²SCAN and HSE06 on the channel's crystal in our DFT code (8 atoms): 120 s on 16 vCPUs (Intel Xeon).", "melt, quench and vibrations of the glass with PET-MAD, 6 runs (130 atoms): 1,934 to 3,005 s each on 4 vCPUs (AMD EPYC).", "r²SCAN relaxation of the glass in our DFT code, 6 runs (130 atoms): 76 to 394 s each on 16 vCPUs (AMD EPYC, Intel Xeon).", "levels of the glass in our DFT code, once with HSE06 and twice with dielectric-dependent PBE0, 6 runs (130 atoms): 138 to 437 s each on 16 vCPUs (AMD EPYC, Intel Xeon).", "melt and quench of the insulator on the channel with PET-MAD, 10 runs (249 atoms): 791 to 1,644 s each on 16 vCPUs (AMD EPYC, Intel Xeon).", "r²SCAN relaxation of the stack in our DFT code, 10 runs (249 atoms): 102 to 344 s each on 16 vCPUs (AMD EPYC, Intel Xeon)."]}